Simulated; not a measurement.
{"step": "Al(N(CH3)2)(Me-amd)* → Al(N(CH3)2)* + Me-amd*", "abbreviations": {"Me-amd": "N,N'-dimethylacetamidinate, C4H9N2"}, "face": "RuAl(110)", "about": "Part of a network of reactions for the thermal atomic layer deposition of RuAl on itself. The slab was cut from the crystal at rev-vdW-DF2's lattice (a = 2.993 Å), and is 6.3 Å thick, with its lowest 50% of atoms held and Al and Ru outermost. In rev-vdW-DF2 its surface energy is 42% above that of the lowest face that was tried, (100), at chemical potentials midway between those of the film's equilibria with its two neighbouring solids. In rev-vdW-DF2's tests of this slab with Cl, CO and an adatom, a finer k-mesh than the energies' moved an energy of adsorption by up to 0.007 eV (0.4%), a wider cell (where the site was the same) by 0.01 eV (0.6%), and more held layers by 0.05 eV (2.7%), where the percentages are of those energies' mean size. The clean slab has no moment in rev-vdW-DF2, but r²SCAN+rVV10 has a magnetic state that is 1 meV an atom lower, which isn't used.", "method": "Plane-wave PAW DFT in our DFT code. rev-vdW-DF2 made the structures and vibrations, from starts that learned potentials proposed, and r²SCAN+rVV10, optB88-vdW and RPBE are single points on those structures. optB88-vdW is close kin to rev-vdW-DF2, so their agreement shows little, and RPBE has no dispersion, so it binds large fragments too weakly. A star marks what is adsorbed. Each fragment is alone in its cell on a clean face, where a film that grows is crowded and rough. Energies are electronic, with no zero-point energy unless they say so. The slab is Al56Ru56, with its lowest 56 atoms held, in a cell of 1.77 nm² by 25 Å, with a dipole correction. Its k-mesh is 2×2 shifted for structures and 3×3 shifted for energies, which are extrapolated from a Gaussian smearing of 0.2 eV. Each energy had a search for lower electronic states. rev-vdW-DF2's also tested for a magnet, and the other methods have spin only where it found one. Wavenumbers are with the slab held still, so by the reduced mass the stretch of a bond to one of its atoms is too low, by up to about half where that atom is much the lighter. Reactants and products are each at their lowest found, and apart, from runs that aren't among those timed here. Atoms count as bonded within 1.22 times the sum of their covalent radii plus 0.1 Å, and hollows of different stacking aren't told apart.", "search": "The learned potential PET-MAD began 32 scans, and refined the lowest, which it also tried at 24 other places. Another learned potential climbed from 32 copies of the lowest tops. DFT tried 3 of the lowest paths, and a lower one may exist. Moves between sites and conformers are taken to be faster than the step. One calculator jumped between all these structures, which is the likely cause of any warning on its trajectory's energy.", "known_errors": ["Against 15 barriers of small molecules on Ru, Rh, Ir and NiAl, derived from measurements (three are those of functionals that match molecular beams, one of them RPBE), the mean absolute error was 0.41 eV (46% of the mean size) in rev-vdW-DF2, 0.50 (55%) in r²SCAN+rVV10, 0.35 (39%) in optB88-vdW and 0.16 (18%) in RPBE. On average rev-vdW-DF2 put the 7 from the gas 0.56 eV (77%) too low, the 5 splittings on the surface 0.29 eV (31%) too low and the 3 recombinations 0.28 eV (22%) too high. In rev-vdW-DF2, 29 differences between them of over 0.2 eV (0.87 on average) were 58% off, and 86% had the right sign. So rev-vdW-DF2 missed our pass mark (0.2 eV and 25%, with differences under 50% off and 85% right in sign). RPBE met it. Trends between faces are barely tested. No measured case had a halogen, a precursor or a large ligand, or was on Mo or a silicide.", "In all 26 whole reactions that were checked against tabulated enthalpies (of metal halides, carbonyls and RuO₄), all four methods put the way from the gaseous precursor to the film too far uphill, by a mean 1.6 to 1.9 eV a molecule (47% to 57% of the mean size). Their spread doesn't show this error, and how it's shared among the steps is unknown.", "A random 162 steps were searched again on PET-MAD alone, about three times as hard and from another seed. In rev-vdW-DF2 its top was over 0.1 eV lower (about 14% of a typical barrier) in 24, and that much higher in 11. Only 10 of the lower ones were converged saddles that lead to the products, and those were at most 0.5 eV lower.", "As a test of the program alone, VASP made r²SCAN+rVV10 single points on the same structures for 1099 steps of smaller fragments without spin. Its barriers differed from our DFT code's by a mean 0.004 eV (0.6% of their mean size), and by at most 0.03."], "outcome": "The top is a saddle that was converged on DFT's forces, with a negative curvature along its mode. DFT relaxations from its two sides gave the structures before and after it. Those could stop at 0.05 eV/Å, so either may be a shelf and no true minimum.", "top_above_the_reactants_eV": {"rev-vdW-DF2": 0.6, "r²SCAN+rVV10": 0.6, "optB88-vdW": 0.66, "RPBE": 0.94, "range": "0.34 eV, 49% of their mean size (0.06 eV without RPBE)"}, "reaction_energy_eV": {"rev-vdW-DF2": 0.34, "r²SCAN+rVV10": 0.41, "optB88-vdW": 0.44, "RPBE": 0.22, "range": "0.22 eV, 62% of their mean size (0.10 eV without RPBE)", "signs": "agree"}, "rates": {"about": "By transition-state theory, at kT/h over the highest in free energy of the top and the two sides, with no tunnelling, diffusion or count of equivalent paths. Where two fragments meet, a constant is per site, and is to be multiplied by both coverages. The adsorbate's atoms vibrate harmonically on a rigid slab, with imaginary modes and those under 50 cm⁻¹ raised to that, which understates the entropy of what is loosely bound.", "°C": [200, 300, 400], "forward": {"rev-vdW-DF2_zero_point_change_to_the_top_eV": -0.04, "rev-vdW-DF2_prefactor_over_the_top_at_300_°C_per_s": "1.5e+12", "log10_rate_constant_per_s": {"rev-vdW-DF2": [6.1, 7.2, 8.0], "r²SCAN+rVV10": [6.1, 7.2, 7.9], "optB88-vdW": [5.5, 6.7, 7.5], "RPBE": [2.5, 4.2, 5.4], "range": [3.6, 3.0, 2.6], "range_without_RPBE": [0.6, 0.5, 0.5]}}, "backward": {"rev-vdW-DF2_zero_point_change_to_the_top_eV": -0.04, "rev-vdW-DF2_prefactor_over_the_top_at_300_°C_per_s": "5.5e+11", "log10_rate_constant_per_s": {"rev-vdW-DF2": [9.4, 9.8, 10.1], "r²SCAN+rVV10": [10.1, 10.4, 10.6], "optB88-vdW": [9.7, 10.1, 10.3], "RPBE": [4.5, 5.8, 6.7], "range": [5.6, 4.6, 3.9], "range_without_RPBE": [0.7, 0.6, 0.5]}}}, "in_rev-vdW-DF2": {"apart": {"Al(N(CH3)2)(Me-amd)*": "Al to 1 Al and 2 Ru; N to 1 Ru", "Al(N(CH3)2)*": "Al to 2 Al and 2 Ru", "Me-amd*": "N to 1 Ru (×2)"}, "along_the_path": {"before": {"eV_against_the_top_on_the_structures_mesh": -0.08, "parting_Al1–N15_Å": 2.04, "bonded": "Al to 2 Al and 2 Ru; N to 1 Al; N to 1 Ru"}, "top": {"eV_against_the_top_on_the_structures_mesh": 0.0, "parting_Al1–N15_Å": 2.41, "bonded": "Al to 2 Al and 2 Ru; N to 1 Al; N to 1 Al and 1 Ru"}, "after": {"eV_against_the_top_on_the_structures_mesh": -0.14, "parting_Al1–N15_Å": 3.17, "bonded": "Al to 2 Al and 2 Ru; N to 1 Al and 1 Ru (×2)"}}, "at_the_top": {"bonds_to_the_slab_Å": {"Al1–Ru(s)": [2.41, 2.54], "Al1–Al(s)": [2.78, 2.87], "N15–Al(s)": [2.07], "N21–Ru(s)": [2.21], "N21–Al(s)": [2.35]}, "own_bonds_Å": {"Al1–N6": 1.8, "C2–N6": 1.45, "N6–C7": 1.45, "Al1–N15": 2.41, "C11–N15": 1.47, "N15–C16": 1.35, "C16–C17": 1.5, "C16–N21": 1.35, "N21–C22": 1.47}, "bader_charge_e": 0.32, "bader_charges_e": {"Al1": 1.93, "C2": 0.36, "N6": -1.4, "C7": 0.35, "C11": 0.3, "N15": -1.38, "C16": 0.94, "C17": 0.02, "N21": -1.21, "C22": 0.3}, "work_function_eV": {"clean": 4.91, "with_it": 4.02}, "d_band_centre_of_the_bonded_atoms_when_clean_eV": -0.83, "largest_move_of_a_slab_atom_Å": 0.21, "wavenumbers_cm-1": "86i 46 59 69 74 97 114 119 123 143 165 187 199 213 229 243 247 270 286 298 308 345 382 399 516 528 588 632 787 931 967 993 1012 1056 1064 1069 1076 1081 1104 1119 1132 1159 1252 1338 1344 1351 1376 1393 1395 1404 1411 1418 1418 1423 1427 1435 1440 1450 1460 1468 2727 2782 2835 2845 2869 2880 2931 2936 2949 2967 2972 2993 2996 2997 3077", "structure_Å": "Al1 0.00 0.00 1.92; C2 0.81 0.61 4.59; H3 0.96 1.59 4.10; H4 1.81 0.28 4.94; H5 0.19 0.77 5.49; N6 0.22 -0.34 3.68; C7 0.12 -1.67 4.24; H8 1.11 -2.04 4.60; H9 -0.25 -2.39 3.49; H10 -0.57 -1.70 5.11; C11 -1.71 2.83 2.77; H12 -1.05 3.48 2.16; H13 -1.22 2.71 3.75; H14 -2.67 3.34 2.89; N15 -1.84 1.54 2.07; C16 -2.62 0.58 2.60; C17 -3.35 0.76 3.89; H18 -4.43 0.59 3.74; H19 -3.01 0.02 4.64; H20 -3.22 1.76 4.31; N21 -2.69 -0.59 1.93; C22 -3.35 -1.70 2.64; H23 -3.43 -2.59 1.97; H24 -2.75 -2.03 3.50; H25 -4.37 -1.44 2.97; Al(s) -1.36 1.55 0.06; Al(s) 1.02 -1.85 -0.02; Ru(s) 1.16 0.78 -0.04; Ru(s) -1.46 -1.09 0.16; Al(s) -3.90 -0.13 -0.02"}}, "notes": ["Whatever has over nine atoms other than H is in a wider cell than the rest. Each energy is taken against its own cell's clean slab."], "run_times": ["a search for a fragment's poses with the learned potential PET-MAD (137 atoms): 1,059 s on 16 vCPUs (AMD EPYC).", "a search for a step's saddles with the learned potential PET-MAD (137 atoms): 2,488 s on 16 vCPUs (Intel Xeon).", "rev-vdW-DF2 search for a saddle and its ends in our DFT code, with the learned potential PET-MAD choosing the steps, 2 runs (137 atoms): 656 to 889 s each on 16 vCPUs (AMD EPYC).", "rev-vdW-DF2 relaxation of a slab in our DFT code (112 atoms): 59 s on 16 vCPUs (Intel Xeon).", "rev-vdW-DF2 single point on a slab in our DFT code, with a search for lower electronic states, 3 runs (112 to 137 atoms): 43 to 1,091 s each on 16 vCPUs (AMD EPYC, Intel Xeon).", "r²SCAN+rVV10 single point on a slab in our DFT code, with a search for lower electronic states, 2 runs (112 to 137 atoms): 177 to 330 s each on 16 vCPUs (AMD EPYC, Intel Xeon).", "optB88-vdW single point on a slab in our DFT code, with a search for lower electronic states, 2 runs (112 to 137 atoms): 164 to 302 s each on 16 vCPUs (Intel Xeon).", "RPBE single point on a slab in our DFT code, with a search for lower electronic states, 2 runs (112 to 137 atoms): 69 to 278 s each on 16 vCPUs (AMD EPYC, Intel Xeon).", "searches for saddles and their ends with a learned potential, and not DFT (137 atoms): 47 s on one shared H100.", "rev-vdW-DF2 force constants of an adsorbate by finite differences in our DFT code, 5 runs (137 atoms): 756 to 1,704 s each on 16 vCPUs (AMD EPYC, Intel Xeon)."]}